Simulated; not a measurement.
{"formula": "TlCuHfS3", "space_group": "Cmcm", "property": "infrared spectrum", "method": {"name": "r²SCAN, from the harmonic vibrations at Γ and the Born charges", "program": "dft", "known_error": "In our tests of r²SCAN on 200 measured infrared and Raman lines of 41 crystals, half of the frequencies were within 1.6% and nine in ten within 7%, soft ones worst, but no intensity was compared with a measurement."}, "notes": ["By symmetry, the optical modes are 5Ag + 4B1g + B2g + 5B3g, seen in Raman spectra alone; 6B1u + 6B2u + 4B3u, seen in infrared spectra alone; and 2Au, seen in neither.", "Only a few kinds of bond are examined in naming a mode's motion, so it may also stretch others.", "The lines are at their harmonic, transverse frequencies. Stability away from Γ wasn't calculated. Intensities are areas, averaged over directions and for a mole of the formula as it's written. A relative one has the largest as 100, and is null where symmetry forbids the line. Brackets give the direction of the field that is absorbed. Only the main shares of the kinetic energy are given.", "The values leave out spin–orbit coupling.", "The remaining notes are on the crystal's structure and ground state.", "r²SCAN puts Cu's and Ag's filled d levels too high, so such a compound's gap is typically 0.6 to 1.1 eV too narrow, and can close."], "structure": {"cell": {"a": 3.704, "b": 14.248, "c": 9.76}, "sites": [["Tl", "4c", 0, 0.2578, 0.25], ["Cu", "4c", 0, 0.5398, 0.25], ["Hf", "4a", 0, 0, 0], ["S", "4c", 0, 0.9409, 0.25], ["S", "8f", 0, 0.3795, 0.5486]], "relaxed_in": "r²SCAN", "starting_structure": "a calculated one from the Materials Project"}, "values": {"infrared_active_lines": 16, "strongest_line_cm-1": 145, "its_intensity_km_per_mol": 1114, "total_intensity_km_per_mol": 3007, "highest_polar_longitudinal_frequency_cm-1": 323, "lines": [{"frequency_cm-1": 29, "symmetry": "B1g", "relative_intensity": null, "raman_active": true, "kinetic_energy": "Tl 99%"}, {"frequency_cm-1": 31, "symmetry": "B1u (∥ c)", "relative_intensity": 0, "raman_active": false, "kinetic_energy": "Tl 59%, Hf 32%"}, {"frequency_cm-1": 36, "symmetry": "B3u (∥ a)", "relative_intensity": 0, "raman_active": false, "kinetic_energy": "Tl 61%, Hf 30%"}, {"frequency_cm-1": 42, "symmetry": "Ag", "relative_intensity": null, "raman_active": true, "kinetic_energy": "Tl 97%"}, {"frequency_cm-1": 43, "symmetry": "B3g", "relative_intensity": null, "raman_active": true, "kinetic_energy": "Tl 100%"}, {"frequency_cm-1": 55, "symmetry": "Au", "relative_intensity": null, "raman_active": false, "kinetic_energy": "Hf 90%"}, {"frequency_cm-1": 57, "symmetry": "B2u (∥ b)", "relative_intensity": 10, "raman_active": false, "kinetic_energy": "Tl 62%, Hf 15%"}, {"frequency_cm-1": 70, "symmetry": "B1u (∥ c)", "relative_intensity": 15, "raman_active": false, "kinetic_energy": "Hf 64%, S 26%"}, {"frequency_cm-1": 71, "symmetry": "B3u (∥ a)", "relative_intensity": 5, "raman_active": false, "kinetic_energy": "Cu 71%, Hf 19%"}, {"frequency_cm-1": 80, "symmetry": "B1g", "relative_intensity": null, "raman_active": true, "kinetic_energy": "Cu 86%"}, {"frequency_cm-1": 84, "symmetry": "Ag", "relative_intensity": null, "raman_active": true, "kinetic_energy": "Cu 71%, S 26%"}, {"frequency_cm-1": 84, "symmetry": "B1u (∥ c)", "relative_intensity": 27, "raman_active": false, "kinetic_energy": "Hf 40%, Cu 36%, S 24%"}, {"frequency_cm-1": 103, "symmetry": "B2u (∥ b)", "relative_intensity": 0, "raman_active": false, "kinetic_energy": "Cu 58%, Hf 27%"}, {"frequency_cm-1": 117, "symmetry": "B3g", "relative_intensity": null, "raman_active": true, "kinetic_energy": "Cu 76%, S 24%"}, {"frequency_cm-1": 134, "symmetry": "B2u (∥ b)", "relative_intensity": 0, "raman_active": false, "kinetic_energy": "Hf 92%"}, {"frequency_cm-1": 145, "symmetry": "B3u (∥ a)", "relative_intensity": 100, "raman_active": false, "kinetic_energy": "S 78%, Hf 18%"}, {"frequency_cm-1": 151, "symmetry": "Au", "relative_intensity": null, "raman_active": false, "kinetic_energy": "S 90%"}, {"frequency_cm-1": 204, "symmetry": "B1u (∥ c)", "relative_intensity": 68, "raman_active": false, "kinetic_energy": "S 63%, Cu 28%"}, {"frequency_cm-1": 226, "symmetry": "B1g", "relative_intensity": null, "raman_active": true, "kinetic_energy": "S 97%"}, {"frequency_cm-1": 232, "symmetry": "B2g", "relative_intensity": null, "raman_active": true, "kinetic_energy": "S 100%"}, {"frequency_cm-1": 240, "symmetry": "Ag", "relative_intensity": null, "raman_active": true, "kinetic_energy": "S 73%, Cu 27%", "motion": "stretches Cu–S"}, {"frequency_cm-1": 246, "symmetry": "B1u (∥ c)", "relative_intensity": 2, "raman_active": false, "kinetic_energy": "S 79%, Hf 20%"}, {"frequency_cm-1": 256, "symmetry": "B3g", "relative_intensity": null, "raman_active": true, "kinetic_energy": "S 90%"}, {"frequency_cm-1": 256, "symmetry": "B3u (∥ a)", "relative_intensity": 0, "raman_active": false, "kinetic_energy": "S 88%", "motion": "stretches Cu–S"}, {"frequency_cm-1": 256, "symmetry": "B2u (∥ b)", "relative_intensity": 29, "raman_active": false, "kinetic_energy": "S 74%, Hf 24%"}, {"frequency_cm-1": 256, "symmetry": "B1g", "relative_intensity": null, "raman_active": true, "kinetic_energy": "S 90%", "motion": "stretches Cu–S"}, {"frequency_cm-1": 267, "symmetry": "B2u (∥ b)", "relative_intensity": 2, "raman_active": false, "kinetic_energy": "S 81%", "motion": "stretches Cu–S"}, {"frequency_cm-1": 279, "symmetry": "Ag", "relative_intensity": null, "raman_active": true, "kinetic_energy": "S 100%"}, {"frequency_cm-1": 297, "symmetry": "B2u (∥ b)", "relative_intensity": 6, "raman_active": false, "kinetic_energy": "S 93%", "motion": "stretches Cu–S"}, {"frequency_cm-1": 301, "symmetry": "B3g", "relative_intensity": null, "raman_active": true, "kinetic_energy": "S 88%", "motion": "stretches Cu–S"}, {"frequency_cm-1": 315, "symmetry": "B1u (∥ c)", "relative_intensity": 3, "raman_active": false, "kinetic_energy": "S 84%", "motion": "stretches Cu–S"}, {"frequency_cm-1": 325, "symmetry": "Ag", "relative_intensity": null, "raman_active": true, "kinetic_energy": "S 99%"}, {"frequency_cm-1": 347, "symmetry": "B3g", "relative_intensity": null, "raman_active": true, "kinetic_energy": "S 99%"}]}, "ground_state": {"method": "r²SCAN", "program": "dft", "energy_above_hull_meV_per_atom": 0, "magnetic_order": "none"}, "notes_on_the_results": {"notes": ["The Born charges, as means over directions and each element's atoms, are 2.30 for Tl, 0.02 for Cu, 5.80 for Hf and −2.71 for S. A line's dipole needn't follow from the mean Born charges, since their principal values run from 1.79 to 3.21 for Tl, from −0.27 to 0.26 for Cu, from 2.98 to 7.36 for Hf and from −4.72 to −1.53 for S."]}, "run_times": {"this_property": ["r²SCAN DFPT Γ-point phonons, permittivity and Born charges with their ground state (12 atoms, 120 k-points, further k-points of its own for the field's response): 3.0 min on 16 vCPUs (Intel Xeon)."]}}